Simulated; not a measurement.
{"material": "GaN with Be on 12.5% of the cation sites and Ti on 12.5% of the cation sites, stress-free", "series": ["GaN with 6 X on cation sites and 6 Ti on cation sites, in a cell of 48 formula units, stress-free: the element X changes", "GaN with n Be on cation sites and n Ti on cation sites, in a cell of 48 formula units, stress-free: the number n changes", "GaN with 6 Be on cation sites and 6 X on cation sites, in a cell of 48 formula units, stress-free: the element X changes"], "method": "Plane-wave PAW DFT in our DFT code, with static nuclei, in a neutral periodic cell of 48 formula units, Ga36Be6Ti6N48. Structures were searched with the learned potential PET-MAD, which also proposed the steps, and relaxed on r²SCAN+rVV10's forces at the k-point (¼, ¼, ¼). Values in r²SCAN, PBEsol and LDA are each relaxed again in that functional, on its own lattice, and HSE06's are single points on the r²SCAN+rVV10 structures. Energies, gaps and charges are taken on four k-points that include Γ, after a search for lower electronic states, which also tries spin in the main method, and in the others if the gap is narrow. A gap is between the last filled and the first empty level there, a defect's included. The smooth cutoff is centred at 570 eV, or 510 eV in HSE06. The cell's size and c/a are free, and it keeps its hexagonal or cubic shape. The cations are in one fixed quasi-random arrangement. Coordinations are Hoppe's effective ones, with their weighted bond lengths. The layered structure is the wurtzite's own cell, relaxed with each column's mean buckling held at zero, so it needn't be a minimum. Rock salt and zinc blende have a quasi-random arrangement of their own. Two cells' levels are lined up by the mean electrostatic potential at their N atoms. There is no vibrational, surface or interface energy.", "known_errors": ["The checks against measurements give mean differences, for r²SCAN+rVV10 unless another method is named. Our marks were set beforehand. A value's is in brackets, and changes between compositions or stresses have to be within 50% of their size, with 80% going the right way.", "The lattice constant a, against AlScN and GaScN films: 0.8% off on 13 values (mark 1%); the changes are 31% off; 9 of 9 go the right way. This met our marks.", "The ratio c/a, against AlScN, AlBN, GaScN and ZnMgO films: 0.9% off on 20 values (mark 1.5%); the changes are 33% off; 12 of 12 go the right way. This met our marks.", "The HSE06 gap, against AlScN, AlBN, AlYN and ZnMgO films: 12% off on 13 values (mark 10%); the changes are 39% off; 7 of 8 go the right way. This missed our marks.", "The dopant's share past which rock salt is lower than wurtzite, against where it first appears in films: 33% off on 4 values (mark 25%). This missed our marks. It's 49% against 35 to 40% in AlScN, 37% against 58% in ZnMgO, and 19% against 30% in AlCrN.", "Other dopants weren't checked, nor the effects of vacancies or strain.", "VASP's r²SCAN+rVV10 differs by 1% on 7 energies (of 339 meV per formula unit on average).", "In undoped crystals, on 33 energies (of 350 meV per formula unit on average), the differences from the RPA are 3% for r²SCAN+rVV10, 5% for r²SCAN, 9% for PBEsol, 6% for LDA and 4% for HSE06.", "A doped cell's stress-free phases are searched twice, the second time harder. So a lower form may remain.", "Another quasi-random arrangement of the dopants changed 36 energies between phases by 5% on average, and 27 meV per formula unit at most."], "energy_over_the_wurtzite_phase_meV_per_formula_unit": {"layered hexagonal (held flat)": {"r²SCAN+rVV10": 337.6, "r²SCAN": 342.3, "PBEsol": 316.8, "LDA": 327.4, "HSE06": 338.6, "methods_agree_on_the_sign": "yes"}, "rock salt": {"r²SCAN+rVV10": 672.6, "r²SCAN": 716.4, "PBEsol": 637.9, "LDA": 646.1, "HSE06": 720.5, "methods_agree_on_the_sign": "yes"}, "zinc blende": {"r²SCAN+rVV10": -2.5, "r²SCAN": -2.1, "PBEsol": -3.9, "LDA": -5.5, "HSE06": 2.2, "methods_agree_on_the_sign": "no"}}, "lowest_of_these": {"r²SCAN+rVV10": "zinc blende", "r²SCAN": "zinc blende", "PBEsol": "zinc blende", "LDA": "zinc blende", "HSE06": "wurtzite"}, "changes": {"from": "GaN, stress-free", "the layered hexagonal (held flat) phase's energy over the wurtzite phase's, in meV per formula unit": {"r²SCAN+rVV10": -152.6, "r²SCAN": -153.1, "PBEsol": -151.3, "LDA": -159.6, "HSE06": -151.1, "methods_agree_on_the_sign": "yes"}, "the rock salt phase's energy over the wurtzite phase's, in meV per formula unit": {"r²SCAN+rVV10": -218.7, "r²SCAN": -230.7, "PBEsol": -222.6, "LDA": -234.5, "HSE06": -234.6, "methods_agree_on_the_sign": "yes"}, "the zinc blende phase's energy over the wurtzite phase's, in meV per formula unit": {"r²SCAN+rVV10": -16.2, "r²SCAN": -16.1, "PBEsol": -15.5, "LDA": -16.3, "HSE06": -16.7, "methods_agree_on_the_sign": "yes"}, "the wurtzite phase's gap, in eV": {"r²SCAN+rVV10": -0.5, "r²SCAN": -0.48, "PBEsol": -0.3, "LDA": -0.59, "HSE06": -0.55, "methods_agree_on_the_sign": "yes"}, "the wurtzite phase's last filled and first empty levels, in eV": {"HSE06": [0.18, -0.37]}}, "phases": {"wurtzite": {"search": "PET-MAD relaxed 51 starts, of which 51 kept this phase, and r²SCAN+rVV10 refined 2.", "r²SCAN+rVV10": {"a_A": 3.154, "c_A": 5.087, "c_over_a": 1.613, "mean_u": 0.3794, "least_and_most_buckling_of_a_column_A": [0.57, 0.78], "volume_per_cation_site_A3": 21.92, "by_element": {"Ga": {"coordination": 4.0, "bond_A": 1.941, "bader_charge_e": 1.66}, "Ti": {"coordination": 3.9, "bond_A": 1.919, "bader_charge_e": 2.04}, "Be": {"coordination": 3.9, "bond_A": 1.811, "bader_charge_e": 1.73}, "N": {"coordination": 3.9, "bond_A": 1.92, "bader_charge_e": -1.72}}}, "r²SCAN": {"a_A": 3.161, "c_A": 5.098}, "PBEsol": {"a_A": 3.157, "c_A": 5.093}, "LDA": {"a_A": 3.128, "c_A": 5.047}, "gap_eV": {"r²SCAN+rVV10": 1.87, "r²SCAN": 1.88, "PBEsol": 1.59, "LDA": 1.54, "HSE06": 2.71}}, "layered hexagonal (held flat)": {"r²SCAN+rVV10": {"a_A": 3.262, "c_A": 4.675, "c_over_a": 1.433, "mean_u": 0.5, "least_and_most_buckling_of_a_column_A": [0.0, 0.0], "volume_per_cation_site_A3": 21.55, "by_element": {"Ga": {"coordination": 3.6, "bond_A": 1.936, "bader_charge_e": 1.7}, "Ti": {"coordination": 3.9, "bond_A": 1.94, "bader_charge_e": 2.06}, "Be": {"coordination": 3.1, "bond_A": 1.765, "bader_charge_e": 1.74}, "N": {"coordination": 3.5, "bond_A": 1.909, "bader_charge_e": -1.75}}}, "r²SCAN": {"a_A": 3.263, "c_A": 4.713}, "PBEsol": {"a_A": 3.268, "c_A": 4.675}, "LDA": {"a_A": 3.241, "c_A": 4.622}, "gap_eV": {"r²SCAN+rVV10": 1.52, "r²SCAN": 1.51, "PBEsol": 1.3, "LDA": 1.27, "HSE06": 2.43}, "last_filled_and_first_empty_levels'_shifts_from_the_wurtzite_phase_eV": {"HSE06": [0.7, 0.41]}}, "rock salt": {"search": "PET-MAD relaxed 67 starts, of which 67 kept this phase, and r²SCAN+rVV10 refined 6.", "r²SCAN+rVV10": {"a_A": 4.209, "volume_per_cation_site_A3": 18.65, "by_element": {"Ga": {"coordination": 5.8, "bond_A": 2.092, "bader_charge_e": 1.75}, "Ti": {"coordination": 5.0, "bond_A": 2.035, "bader_charge_e": 2.08}, "Be": {"coordination": 3.0, "bond_A": 1.721, "bader_charge_e": 1.73}, "N": {"coordination": 4.9, "bond_A": 2.029, "bader_charge_e": -1.79}}}, "r²SCAN": {"a_A": 4.222}, "PBEsol": {"a_A": 4.215}, "LDA": {"a_A": 4.177}, "gap_eV": {"r²SCAN+rVV10": 1.87, "r²SCAN": 1.89, "PBEsol": 1.51, "LDA": 1.51, "HSE06": 2.72}, "last_filled_and_first_empty_levels'_shifts_from_the_wurtzite_phase_eV": {"HSE06": [-0.07, -0.06]}}, "zinc blende": {"search": "PET-MAD relaxed 51 starts, of which 51 kept this phase, and r²SCAN+rVV10 refined 2.", "r²SCAN+rVV10": {"a_A": 4.442, "volume_per_cation_site_A3": 21.91, "by_element": {"Ga": {"coordination": 4.0, "bond_A": 1.941, "bader_charge_e": 1.64}, "Ti": {"coordination": 4.0, "bond_A": 1.918, "bader_charge_e": 2.03}, "Be": {"coordination": 3.9, "bond_A": 1.809, "bader_charge_e": 1.73}, "N": {"coordination": 3.9, "bond_A": 1.92, "bader_charge_e": -1.7}}}, "r²SCAN": {"a_A": 4.451}, "PBEsol": {"a_A": 4.446}, "LDA": {"a_A": 4.406}, "gap_eV": {"r²SCAN+rVV10": 2.45, "r²SCAN": 2.46, "PBEsol": 2.13, "LDA": 2.1, "HSE06": 3.28}, "last_filled_and_first_empty_levels'_shifts_from_the_wurtzite_phase_eV": {"HSE06": [-0.31, 0.26]}}}, "r²SCAN+rVV10_structure_of_the_wurtzite_phase": {"cell_A": [[9.463, 0.0, 0.0], [0.0, 10.927, 0.0], [0.0, 0.0, 10.174]], "fractional_positions": {"Ga": "0.9986 0.9982 0.9985; 0.1733 0.2429 0.9954; 0.0042 0.1640 0.2522; 0.1692 0.4117 0.2520; 0.0044 0.9976 0.5024; 0.1746 0.2387 0.5081; 0.0062 0.1652 0.7499; 0.1750 0.4123 0.7485; 0.0014 0.4980 0.9970; 0.0014 0.6692 0.2542; 0.1738 0.9242 0.2536; 0.0020 0.5004 0.5049; 0.1695 0.7585 0.5094; 0.0036 0.6680 0.7478; 0.1804 0.9243 0.7462; 0.3341 0.1603 0.2505; 0.4965 0.4088 0.2506; 0.4934 0.2409 0.5155; 0.3361 0.5008 0.9873; 0.4992 0.7638 0.9882; 0.4965 0.9273 0.2489; 0.4947 0.7619 0.5088; 0.4907 0.9260 0.7551; 0.8315 0.2433 0.9970; 0.6618 0.1619 0.2471; 0.6602 0.9996 0.5007; 0.8323 0.2446 0.5032; 0.6597 0.1660 0.7509; 0.8290 0.4151 0.7508; 0.6615 0.4985 0.9909; 0.8283 0.7561 0.9965; 0.8298 0.9227 0.2487; 0.6625 0.4971 0.5089; 0.8337 0.7533 0.5040; 0.6558 0.6642 0.7492; 0.8289 0.9189 0.7556", "Ti": "0.1712 0.7555 0.9864; 0.4955 0.2411 0.9798; 0.3329 0.6670 0.2455; 0.3360 0.5002 0.5100; 0.8336 0.4146 0.2487; 0.6654 0.6679 0.2501", "Be": "0.3440 0.0023 0.9994; 0.3355 0.0043 0.5061; 0.3348 0.1630 0.7473; 0.5002 0.4114 0.7499; 0.3365 0.6706 0.7475; 0.6605 0.9978 0.0011", "N": "0.0014 0.9986 0.1899; 0.1682 0.2489 0.1882; 0.0012 0.1664 0.4411; 0.1701 0.4146 0.4438; 0.0004 0.9965 0.6922; 0.1782 0.2443 0.6957; 0.0009 0.1658 0.9406; 0.1678 0.4150 0.9400; 0.0010 0.4999 0.1922; 0.1676 0.7506 0.1838; 0.0029 0.6684 0.4427; 0.1778 0.9217 0.4430; 0.0006 0.4978 0.6929; 0.1787 0.7467 0.6983; 0.9982 0.6681 0.9423; 0.1755 0.9204 0.9415; 0.3328 0.0003 0.1734; 0.4982 0.2489 0.1777; 0.3358 0.1562 0.4391; 0.4978 0.4129 0.4404; 0.3358 0.0142 0.6790; 0.4904 0.2556 0.7042; 0.3339 0.1543 0.9327; 0.4988 0.4144 0.9292; 0.3342 0.5006 0.1867; 0.4994 0.7502 0.1894; 0.3330 0.6661 0.4341; 0.4890 0.9229 0.4392; 0.3421 0.5057 0.6919; 0.4876 0.7496 0.6957; 0.3352 0.6692 0.9318; 0.5001 0.9305 0.9463; 0.6656 0.9994 0.1786; 0.8338 0.2500 0.1915; 0.6636 0.1682 0.4381; 0.8329 0.4171 0.4367; 0.6648 0.9998 0.6883; 0.8336 0.2480 0.6918; 0.6670 0.1553 0.9439; 0.8323 0.4148 0.9436; 0.6646 0.4991 0.1903; 0.8322 0.7488 0.1916; 0.6633 0.6665 0.4378; 0.8322 0.9177 0.4387; 0.6559 0.4934 0.6956; 0.8300 0.7478 0.6926; 0.6634 0.6672 0.9424; 0.8226 0.9223 0.9455"}}, "run_times": ["one phase's search with PET-MAD, and its r²SCAN+rVV10 relaxations in our DFT code, 6 runs (96 atoms): 107 to 284 s each on 8 vCPUs (AMD EPYC, AMD EPYC 9755, Intel Xeon).", "one route's r²SCAN+rVV10 relaxations and elastic bands in our DFT code, with starts and steps from PET-MAD (96 atoms): 985 s on 8 vCPUs (Intel Xeon 6975P-C).", "r²SCAN+rVV10 single points in our DFT code, with a search for lower electronic states and Bader charges (96 atoms): 907 s on 8 vCPUs (AMD EPYC 9755).", "the phases, bands and saddle relaxed again in r²SCAN, in our DFT code, with steps from PET-MAD (96 atoms): 666 s on 8 vCPUs (AMD EPYC 9755).", "r²SCAN single points in our DFT code, with a search for lower electronic states (96 atoms): 602 s on 8 vCPUs (AMD EPYC 9755).", "the phases, bands and saddle relaxed again in PBEsol, in our DFT code, with steps from PET-MAD (96 atoms): 416 s on 8 vCPUs (AMD EPYC 9755).", "PBEsol single points in our DFT code, with a search for lower electronic states (96 atoms): 89 s on 8 vCPUs (AMD EPYC 9755).", "the phases, bands and saddle relaxed again in LDA, in our DFT code, with steps from PET-MAD (96 atoms): 626 s on 8 vCPUs (AMD EPYC 9755).", "LDA single points in our DFT code, with a search for lower electronic states (96 atoms): 95 s on 8 vCPUs (AMD EPYC 9755).", "HSE06 single points in our DFT code, with a search for lower electronic states (96 atoms): 42 s on one H100."]}